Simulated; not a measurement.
{"title": "Dissociative adsorption, on bare W(110): SiHMe₃ dissociates at its bond to H", "sort": "dissociative adsorption", "process": "Steps of this sort occur in chemical vapour and atomic layer deposition. These molecules and this surface are one of many combinations that were calculated for comparison, and need not be a working process.", "equation": "SiHMe₃ → SiMe₃* + H*", "notation": "A star marks what is bound to the surface. Me is methyl.", "surface": "bare W(110)", "molecules": ["SiHMe₃, trimethylsilane"], "series": [{"series": "on several surfaces: SiHMe₃ dissociates at its bond to H", "what_changes": "the surface", "here": "bare W(110)"}, {"series": "on bare W(110): SiMe₃L dissociates at its bond to L", "what_changes": "the ligand L", "here": "H"}, {"series": "on bare W(110): a precursor of Si dissociates at its bond to H", "what_changes": "the rest of the precursor", "here": "SiHMe₃"}], "method": {"slab": "The slab was cut from the bulk crystal, with 4 atomic layers. The lowest 2 are held at the bulk's places. The cell has r²SCAN+rVV10's own lattice constants. For this record DFT relaxed all but the 32 held atoms of the slab's 64 (W₆₄), in a periodic cell of 10.95 by 10.95 Å at 109° (1.13 nm²) that is 25 Å high.", "dft": "Plane-wave PAW DFT in our DFT code, with a cutoff of 510 eV (around which the plane waves fade out), a 3×3 mesh of k-points centred on Γ, Gaussian smearing of 0.2 eV and a dipole correction. Each gas is one molecule in a box, at the same cutoff. Structures were converged on r²SCAN+rVV10's own forces, to 0.03 eV/Å unless a doubt says otherwise, by our optimiser, in which a learned potential only chooses the next point. Each energy is then a single point with a search for lower electronic states, magnetic ones included. The values in rev-vdW-DF2 and RPBE are such single points on r²SCAN+rVV10's structures, and not those methods' own minima or saddles. RPBE has no dispersion term, so can put a state that dispersion binds, as it does a large adsorbed molecule, far too high.", "search": "Paths were searched with the potential PET-MAD (PET-MAD-S 1.6, learned from r²SCAN without spin), with D3(BJ) added. From 4 choices of reacting atoms it relaxed 218 poses with the bonds half made, tried to climb from 35 of them to saddles, and drove the bonds from 20 other starts, and found 21 paths, repeats included. The choices were of these sorts: over one W atom; with the molecule's Si brought to a W atom bonded to ten W, and its H to a W atom bonded to ten W; with only the ligand brought to a W atom bonded to ten W. A second learned potential made 167 further searches for saddles and relaxed 200 poses of the adsorbed gas. One of the lowest paths was then tried in DFT. A lower path, or another reaction altogether, may exist. Any barrier between the gas and the path's start wasn't searched for in DFT.", "zero_point_terms": "They are harmonic, from the vibrations of 15 atoms at and around the reacting bonds, with all the others held. Each is for r²SCAN+rVV10's own states, and needn't suit a method whose value is between others."}, "known_errors": ["This sort of step missed our check against measurements. Against 10 barriers from the gas to the dissociation of H₂, CH₄ and NH₃ on elemental metals, derived from experiments, r²SCAN+rVV10 was off by 0.34 eV on average (55% of their mean size), and too low in 9. Of 24 differences over 0.3 eV between those cases, r²SCAN+rVV10 had the right sign in 24, and was off by 0.26 eV (35%) on average. Most of the references are for a rigid face, where ours relaxes. That of H₂ on Ru is on the way in from the gas, where ours is a later saddle. No precursor was checked.", "In 97 random steps of this kind, searched with one potential, a second search with twice the tries found a path more than 0.1 eV lower, or one with no barrier, in 16, where barriers averaged 0.9 eV. Three slower ones hadn't ended, and neither search can find a mechanism that wasn't among its routes.", "On our structures, mostly of non-metals, VASP's single points repeated 133 of r²SCAN+rVV10's barriers to 0.008 eV on average (1% of their mean size), and 159 reaction energies to 0.012 eV (1%). A finer k-mesh moved such values by under 0.01 eV on average (under 1%), and by 0.17 eV at most.", "Energies are electronic ones, extrapolated to no smearing, with no zero-point, thermal or entropy terms and no spin–orbit coupling. They hold for this slab and coverage, and the slab's size wasn't varied for this case."], "reacting_bonds": {"site_and_mechanism": "with only the ligand brought to a W atom bonded to ten W", "bonds_to_break": ["Si65–H66"], "pairs_that_the_search_drew_together": ["H66–W52"]}, "outcome": "No barrier was found along this path. DFT followed it downhill to the reacted state. It starts 0.26 eV below the reactants apart, with the gas's nearest atom 3.3 Å from one of the surface's.", "values": [{"quantity": "barrier from the path's start to its end", "definition": "No saddle was found, in r²SCAN+rVV10. The other methods didn't test that.", "eV": {"r²SCAN+rVV10": 0.0}}, {"quantity": "reaction energy", "definition": "The energy of the path's end less that of the reactants apart. It's negative where the step releases energy. The product is the minimum in which this path ends, and may not be the lowest.", "eV": {"r²SCAN+rVV10": -2.35, "rev-vdW-DF2": -1.92, "RPBE": -0.69}, "agreement": "The slab's 2 methods with dispersion agree on the sign, and span 0.43 eV, or 18% of r²SCAN+rVV10's value. RPBE, without dispersion, has the same sign as r²SCAN+rVV10.", "zero_point_term_to_add_eV": {"r²SCAN+rVV10": -0.04}}], "notes": ["A separate search over sites and conformers found no product of this equation alone that lies more than 0.05 eV below this path's."], "states": {"about": "All of these are r²SCAN+rVV10's, unless a key names another method. An atom's number is its place in the cell, and a bonded neighbour is any atom within about 1.3 times the sum of the covalent radii, which at a saddle can be a mere contact. Energies count from the surface before the step, with any arriving gas far away. Where a molecule has no bound empty level, its LUMO is a state of its box. A d band's centre is taken from 10 eV below the Fermi level to 5 eV above. The dipole is the whole cell's, and is positive where its positive end is on top.", "in_order": [{"state": "the surface before the step", "is": "a minimum", "bonded_neighbours_Å": {"W52": "10 W at 2.68 to 3.16"}, "bader_charges_e": {"W52": -0.06}, "work_function_eV": 4.99, "d_band_centres_from_the_fermi_level_eV": {"W52": -0.2}, "dipole_e_Å": 0.06}, {"state": "the arriving gas", "is": "a molecule of SiC₃H₁₀", "lengths_Å": {"Si65–H66": 1.49}, "bonded_neighbours_Å": {"Si65": "H66 1.49, C71 1.87, C75 1.87, C67 1.87", "H66": "Si65 1.49"}, "bader_charges_e": {"Si65": 2.9, "H66": -0.72}, "homo_lumo_gap_eV": {"r²SCAN+rVV10": 7.37}}, {"state": "the path's start", "is": "no minimum, but the point from which DFT's free relaxation began, as the potential's search placed it", "energy_eV": -0.26, "lengths_Å": {"Si65–H66": 1.51, "H66–W52": 3.26}}, {"state": "the path's end", "is": "a minimum", "energy_eV": -2.35, "lengths_Å": {"Si65–H66": 3.22, "H66–W52": 1.92}, "bonded_neighbours_Å": {"W52": "H66 1.92, Si65 2.62, 10 W at 2.70 to 3.17", "Si65": "C71 1.89, C75 1.92, C67 1.92, W52 2.62, W64 2.77, W49 2.77", "H66": "W52 1.92, W56 2.02, W51 2.02"}, "bader_charges_e": {"W52": 0.21, "Si65": 1.87, "H66": -0.48, "sum over the atoms from the gas": -0.79}, "work_function_eV": 4.16, "dipole_e_Å": 0.57, "other_bonds_since_the_reactants": "W49–Si65, W49–C67, W49–H70, W51–H66, W52–Si65, W56–H66, W64–Si65, W64–C75 and 1 more formed"}]}, "structures": {"about": "Positions in Å of the reacting groups and the atoms that hold them, with the vacuum along +z. The slab is periodic in its plane, so two bonded atoms may be printed a cell apart. The minima and saddles are r²SCAN+rVV10's.", "the path's start": "W49 3.65 5.16 12.65; W51 5.48 0.00 12.65; W52 4.56 2.58 12.67; W56 7.30 2.58 12.65; W64 1.82 2.58 12.65; Si65 4.20 1.83 17.36; H66 4.38 2.08 15.89; C67 5.60 2.63 18.30; H68 6.58 2.23 18.00; H69 5.49 2.44 19.37; H70 5.63 3.71 18.15; C71 4.19 -0.01 17.68; H72 4.41 -0.21 18.74; H73 4.93 -0.54 17.08; H74 3.21 -0.45 17.47; C75 2.57 2.58 17.89; H76 1.73 2.15 17.33; H77 2.38 2.39 18.95; H78 2.55 3.66 17.74", "the path's end": "W49 3.66 5.17 12.75; W51 5.48 0.00 12.66; W52 4.56 2.59 12.67; W56 7.31 2.58 12.66; W64 1.82 2.57 12.75; Si65 3.39 3.40 14.87; H66 5.86 1.67 13.73; C67 3.43 5.26 15.35; H68 4.33 5.42 15.96; H69 2.54 5.48 15.93; H70 3.46 6.13 14.63; C71 4.50 2.62 16.18; H72 4.12 2.88 17.18; H73 5.53 2.97 16.09; H74 4.50 1.53 16.09; C75 1.66 2.75 15.35; H76 0.86 2.42 14.63; H77 1.80 1.87 15.97; H78 1.14 3.53 15.92"}, "run_times": ["search for the step's paths with the learned potential PET-MAD and D3(BJ) (78 atoms): 1,297 s on 16 vCPUs (Intel Xeon).", "first guesses at the step's saddles with the learned potential PET-MAD and D3(BJ) (78 atoms): 217 s on 16 vCPUs (AMD EPYC).", "searches for saddles and their ends with a learned potential, and not DFT, 3 runs (78 atoms): 38 to 72 s each on one shared H100.", "turning groups about their bonds, with no energies: 3 s on 4 vCPUs (AMD EPYC).", "relaxations with a learned potential, and not DFT, 2 runs (78 atoms): 18 to 59 s each on one shared H100.", "checks of the proposed structures with the learned potential PET-MAD and D3(BJ), 2 runs (78 atoms): 14 to 68 s each on 8 vCPUs (AMD EPYC).", "r²SCAN+rVV10 relaxation in our DFT code, with the learned potential PET-MAD choosing the steps, 7 runs (64 to 78 atoms): 88 to 1,509 s each on 16 vCPUs (AMD EPYC, Intel Xeon).", "r²SCAN+rVV10 single point in our DFT code, with a search for lower electronic states, 9 runs (64 to 78 atoms): 454 to 1,661 s each on 16 vCPUs (AMD EPYC, Intel Xeon, Intel Xeon 6975P-C).", "r²SCAN+rVV10 relaxation of a molecule in our DFT code, with the learned potential PET-MAD choosing the steps (14 atoms): 23 s on 8 vCPUs (AMD EPYC).", "r²SCAN+rVV10 single point of a molecule in our DFT code, with a search for lower electronic states (14 atoms): 24 s on 8 vCPUs (AMD EPYC).", "r²SCAN+rVV10 search for saddles and their ends in our DFT code, with the learned potential PET-MAD choosing the steps (78 atoms): 1,165 s on 16 vCPUs (AMD EPYC).", "search for the lowest product with the learned potential PET-MAD and D3(BJ) (78 atoms): 519 s on 16 vCPUs (AMD EPYC).", "rev-vdW-DF2 single point of a molecule in our DFT code, with a search for lower electronic states (14 atoms): 39 s on 8 vCPUs (Intel Xeon).", "RPBE single point of a molecule in our DFT code, with a search for lower electronic states (14 atoms): 25 s on 8 vCPUs (Intel Xeon).", "rev-vdW-DF2 single point in our DFT code, with a search for lower electronic states, 2 runs (64 to 78 atoms): 314 to 357 s each on 16 vCPUs (AMD EPYC).", "RPBE single point in our DFT code, with a search for lower electronic states, 2 runs (64 to 78 atoms): 319 to 871 s each on 16 vCPUs (AMD EPYC, Intel Xeon).", "r²SCAN+rVV10 force constants by finite differences in our DFT code, 2 runs (64 to 78 atoms): 196 to 4,254 s each on 16 vCPUs (AMD EPYC, Intel Xeon 6975P-C).", "r²SCAN+rVV10 force constants by finite differences in our DFT code (14 atoms): 461 s on 8 vCPUs (Intel Xeon)."]}